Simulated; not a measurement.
{"formula": "La4ScTe5", "space_group": "R-3m", "property": "orbital make-up of the electronic states", "method": {"name": "r²SCAN+rVV10, with Löwdin's projections of the states", "program": "our DFT code", "known_error": "In our tests on 61 crystals, our DFT code and VASP agreed within 0.05 eV on a centre and 1 point on a share nine times in ten, but another choice of orbitals often changes a share by 10 to 60% of itself, and typically moves a centre by 0.1 eV, or by 0.3 for an early metal's d and 0.7 for a metal's p."}, "notes": ["Our DFT code projects the states on free atoms' orbitals, made orthogonal by Löwdin's method, and our own script averages over energy, so counts and shares are approximate.", "A shell's centre is the mean energy of the middle 80% of its filled states, over all its element's atoms, and its marks are the means around their 10% and 90% points. Its count includes its share of the bonds, so a formally empty shell has one too.", "Energies are from the Fermi level, and states are counted down to −12 eV, or −17 for La 5d, Sc 3d, Te 5s and Te 5p. A shell may have gaps between its marks, so its centre is a mean and needn't be a level. Weight in a distant band can pull a mark far out, and the centre too.", "Densities of states are of both spins, and are converged to about 5%, except beside narrow peaks and in dips. Those at the Fermi level are averaged over about 0.1 eV, so beside a steep edge they take in its tail.", "The rest of the states lies in shells that aren't named, such as most elements' outer s, or in no orbital, as between the atoms. Most metals' empty p shells aren't projected on, so their neighbours' counts and shares take in part of that weight.", "The d shells of La and Sc are wide enough to take in part of the neighbours' states, so their weight in the filled states and at the Fermi level can be too high.", "The f shell of La is empty in the free atom, so its count is mixed in from other states, and its weight in the filled states and at the Fermi level depends much on the projection.", "These states are calculated without spin–orbit coupling, which would split Te 5p."], "values": {"filled_shells": {"La 5d": {"electrons_per_atom": 2.2, "centre_eV": null, "lower_mark_eV": null, "upper_mark_eV": -0.3}, "La 4f": {"electrons_per_atom": 0.2, "centre_eV": -1.96, "lower_mark_eV": -4.2, "upper_mark_eV": -0.1}, "Sc 3d": {"electrons_per_atom": 1.9, "centre_eV": -2.52, "lower_mark_eV": null, "upper_mark_eV": -0.1}, "Te 5s": {"electrons_per_atom": 1.6, "centre_eV": -12.34, "lower_mark_eV": -12.8, "upper_mark_eV": -12.0}, "Te 5p": {"electrons_per_atom": 4.4, "centre_eV": -4.09, "lower_mark_eV": -5.2, "upper_mark_eV": -3.2}}, "states_at_the_fermi_level_per_eV_per_atom": 0.69, "mean_states_per_eV_per_atom_in_ranges_from_the_fermi_level": {"−1.5 to 0 eV": 0.33, "−0.3 to 0 eV": 0.59, "0 to 0.3 eV": 0.71, "0 to 1.5 eV": 2.41}, "shares_at_the_fermi_level_percent": {"La 5d": 53, "Sc 3d": 21, "La 4f": 13, "Te 5p": 5, "the rest": 7}, "states_at_the_fermi_level_per_eV_per_atom_of_its_element": {"La 5d": 0.92, "La 4f": 0.23, "Sc 3d": 1.47, "Te 5s": 0.006, "Te 5p": 0.073}}, "structure": {"cell": {"a": 4.44, "c": 56.033}, "sites": [["La", "6c", 0, 0, 0.2015], ["La", "6c", 0, 0, 0.396], ["Sc", "3a", 0, 0, 0], ["Te", "3b", 0, 0, 0.5], ["Te", "6c", 0, 0, 0.0971], ["Te", "6c", 0, 0, 0.306]], "relaxed_in": "r²SCAN+rVV10", "starting_structure": "a calculated one from the Alexandria database"}, "ground_state": {"method": "r²SCAN+rVV10", "program": "our DFT code", "energy_above_hull_meV_per_atom": 29, "magnetic_order": "none"}, "notes_on_the_results": {"notes": ["Part of La 5d lies far down, among the s bands, which pull its lower mark down to −8.6 eV, and can pull its centre too, which comes out at −3.05 eV, so neither is given as a value.", "Part of Sc 3d lies far down, among the s bands, which pull its lower mark down to −6.8 eV, so that isn't given as a value.", "Within 1.5 eV of the Fermi level the density of states, per eV and atom and averaged over about 0.1 eV, is highest (9.52) at the upper end of that range. Within 1.5 eV of the Fermi level it is lowest (0.064) at the lower end of that range."]}, "run_times": {"this_property": ["Our DFT code, r²SCAN+rVV10 single point with density of states (10 atoms, 9×9×9 k-mesh, 17×17×17 k-mesh for the density of states): 91 s on 16 vCPUs (AMD EPYC)."]}}